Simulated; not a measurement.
{"formula": "TlPuO3(SeO3)", "space_group": "P1", "property": "relaxed structure and formation energy", "method": {"name": "r²SCAN", "program": "dft", "known_error": "On compounds of Pa to Cm in our tests, with or without rVV10, it missed over 50 measured formation enthalpies by 0.07 to 0.08 eV per atom and 147 volumes by 2.2% on average."}, "notes": ["A learned potential took the relaxation's first steps, and DFT finished it. No distortion of lower symmetry was looked for, except any that an order of spins or orbitals brings, so the crystal may be unstable against one.", "The values with spin–orbit coupling rest on a further run, with no atom moved and the spins started along c. All the others leave it out. With Pa to Cm we haven't tested the coupling's effect on the formation energy against measurement, and it can differ much between functionals and between programs.", "The hull is built from a list of measured and predicted phases of these elements, in the same method. Most of those were relaxed by a learned potential and then loosely by DFT, which in a few left the potential's cell as it was.", "In our tests the cohesive energies of Th to Cm missed by up to 1 eV per atom.", "Without spin–orbit coupling, which lowers free atoms of Tl, Pb, Bi and Po, the cohesive energy is too high.", "The density takes Pu's mass number as 244.", "A label such as O1 counts that element's sites, in the structure's order.", "Our list of phases has no other structure of this formula, so none was compared.", "A partly filled 5f shell has several states in r²SCAN, and a calculation can end in one that is up to 0.1 eV per atom above the lowest, with another gap and another ranking of the magnetic orders.", "The moments on plutonium are the spins alone, without the orbital moment, which opposes the spin and is usually as large or larger. The real moments on plutonium, and their order, may be quite different, or they may vanish.", "Plutonium has no stable isotope, so this crystal is radioactive.", "With spin–orbit coupling a gap in r²SCAN is usually too narrow, so it needn't be nearer the real one than the gap without.", "r²SCAN can choose the wrong magnetic order, or give one to a crystal that really has none."], "caution": "Some of these results are doubtful; see the notes after them.", "structure": {"cell": {"a": 5.245, "b": 5.934, "c": 6.335, "alpha": 121.63, "beta": 91.7, "gamma": 90.79}, "sites": [["Tl", "1a", 0, 0, 0], ["Pu", "1a", 0.5337, 0.6411, 0.3176], ["Se", "1a", 0.5436, 0.247, 0.5627], ["O", "1a", 0.3311, 0.3623, 0.0672], ["O", "1a", 0.3193, 0.6943, 0.5502], ["O", "1a", 0.3587, 1.0045, 0.3168], ["O", "1a", 0.7366, 0.3584, 0.4221], ["O", "1a", 0.735, 1.0264, 0.5934], ["O", "1a", 0.7659, 0.5983, 0.102]], "relaxed_in": "r²SCAN", "before_relaxation": {"source": "a calculated one from the Alexandria database", "space_group": "P1", "cell": {"a": 5.716, "b": 5.932, "c": 6.108, "alpha": 118.42, "beta": 90.08, "gamma": 91.04}, "sites": [["Tl", "1a", 0, 0, 0], ["Pu", "1a", 0.4992, 0.6292, 0.3098], ["Se", "1a", 0.5211, 0.221, 0.5562], ["O", "1a", 0.2956, 0.3804, 0.0653], ["O", "1a", 0.311, 0.66, 0.5621], ["O", "1a", 0.3288, 0.9947, 0.3322], ["O", "1a", 0.6911, 0.322, 0.3818], ["O", "1a", 0.6962, 0.9889, 0.5805], ["O", "1a", 0.7052, 0.602, 0.0722]]}}, "values": {"formation_energy_eV_per_atom": -1.557, "energy_above_hull_meV_per_atom": 154, "cohesive_energy_eV_per_atom": 4.32, "band_gap_eV": 1.58, "gap_is_direct": false, "least_direct_gap_eV": 1.67, "density_g_per_cm3": 6.17, "volume_Å3_per_atom": 18.64, "magnetic_order": "ferromagnetic", "kind_of_order_is_decided_in_this_method": false, "net_moment_μB_per_formula_unit": 1.0, "formation_energy_with_spin_orbit_eV_per_atom": -1.58, "band_gap_with_spin_orbit_eV": 1.22, "dimensions_of_bonding": 3, "is_polar": true, "nearest_neighbours_Å": {"Se–O": 1.71, "Pu–O": 1.78, "Tl–O": 2.59}, "neighbours": {"Tl": "6 O at 2.59 to 3.03 Å [1 more O at 3.51 Å]", "Pu": "6 O (3 at 1.78 to 1.87 and 3 at 2.24 to 2.36 Å) [PuO₆ octahedron, uneven bonds, angles 67 to 101°]", "Se": "3 O (1 at 1.71, 1 at 1.72 and 1 at 1.75 Å) [SeO₃ trigonal pyramid]", "O1": "1 Pu at 1.87 Å and 1 Tl at 2.59 Å", "O2 and O6": "1 Pu at 1.78 Å and 1 Tl at 3.03 Å", "O3, O4 and O5": "1 Se at 1.71 to 1.75 Å, 1 Pu at 2.24 to 2.36 Å and 1 Tl at 2.70 to 2.97 Å"}, "lowest_mixture_of_other_formulas": [{"formula": "TlSeO4", "space_group": "R-3", "share_of_atoms": 0.667, "formation_energy_eV_per_atom": -0.776, "structure_is_by_analogy": true}, {"formula": "PuO2", "space_group": "Fm-3m", "share_of_atoms": 0.333, "formation_energy_eV_per_atom": -3.581, "structure_is_from": "the Materials Project"}], "energy_above_that_mixture_meV_per_atom": 154}, "notes_on_the_results": {"notes": ["Another state ties with parallel spins, which are shown by convention.", "The lowest orders that were compared lie within 1 meV per magnetic atom of each other, so in this method the crystal would order only below about 10 K, if at all, unless other pairs of spins couple more strongly.", "Through its 6 O, Tl shares corners with 6 Pu and 3 Se. Through its 6 O, Pu shares an edge with 1 Se, and corners with 6 Tl and 1 Se. Through its 3 O, Se shares an edge with 1 Pu, and corners with 3 Tl and 1 Pu.", "The formation energy is relative to hcp Tl, distorted δ-Pu (not its usual form, antiferromagnetic in r²SCAN, unlike the real metal), trigonal Se and O₂ molecules.", "The magnetic order is undecided, since the lowest states are too close to rank with confidence.", "The gap depends on the order: in r²SCAN and on the same k-points, another state, with opposed spins and no net moment, has a gap that is 0.05 eV wider.", "The band gap runs from the top of the valence bands at a point near k = (0.24, 0.02, 0.32) in the minority spin to the bottom of the conduction bands at a point near k = (0.29, −0.52, 0.22) in the other. The least direct gap within one spin lies at a point near k = (0.31, 0.34, 0.21). r²SCAN puts the filled 5f levels of plutonium too high and the empty ones too low, so the real gap may be much wider than r²SCAN's, as it was by 1.5 to 2 eV in our tests of three dioxides. Here k is in the reciprocal axes of the conventional cell."]}, "run_times": {"relaxation_and_ground_state": ["The learned potential PET-OMat, first guess at the structure, which DFT may not use (9 atoms): 10 s on 4 vCPUs (AMD EPYC).", "r²SCAN single point, 16 runs: from 16 s (9 atoms, 36 k-points, light settings) to 92 s (9 atoms, 4×4×4 k-mesh, spin-polarised) on 4 vCPUs (Intel Xeon), summing to 15 min.", "r²SCAN single point, 22 runs (spin-polarised): from 18 s (18 atoms, 18 k-points, light settings) to 2.1 min (18 atoms, 60 k-points, light settings) on 16 vCPUs, summing to 18 min.", "r²SCAN relaxation, 7 runs (spin-polarised): from 30 s (9 atoms, 64 k-points, 2 steps) to 7.3 min (18 atoms, 36 k-points, 22 steps) on 16 vCPUs, summing to 20 min.", "r²SCAN single point with band energies, 3 runs (9 atoms, 294 k-points, spin-polarised): from 61 s (bands at 15 k-points) to 1.9 min (bands at 45 k-points) on 16 vCPUs (Intel Xeon), summing to 4.6 min.", "r²SCAN single point with band energies (9 atoms, 36 k-points, bands at 21 k-points, spin-polarised): 71 s on 4 vCPUs (Intel Xeon).", "r²SCAN+SOC single point with band energies, 2 runs (9 atoms, 36 k-points): 74 s (bands at 21 k-points) and 12 min (with a search for the band edges over many further k-points) on 16 vCPUs (Intel Xeon).", "Together these used 16 vCPU-hours."]}}